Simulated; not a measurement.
{"material": "amorphous SiO₂/largely crystalline HfO₂ with an oxide layer of 75% Mo and 25% Ti", "family": "dipole layers between amorphous silica and largely crystalline hafnia", "design": {"dopant": "Mo", "codopant": "Ti", "share": 25}, "added_cations_1e14_per_cm2": {"Mo": 5.44, "Ti": 1.81}, "method": "Learned potentials made this structure. NEP89 quenched the two films, and PET-MAD relaxed them, and then, with every mass set to 25 u, melted the middle of the stack at 5000 K, held it at 3200 K for 4.5 ps, cooled it to 1400 K in 9 ps and then to 100 K, and relaxed it. r²SCAN at 500 eV (PAW, Γ point, dipole correction) then relaxed it for up to 12 steps, towards 0.12 eV/Å. Atoms tagged 0 stayed where the potentials put them, and those tagged 2 moved as one body. The undoped stacks' and crystalline oxides' values were calculated beforehand in the DFT code, with the same PAW files. A threshold shift is the vacuum step of a blank, which is the same stack with a layer of HfO₂, less this stack's.", "check_against_measurements": "This method missed its check: for six elements, differences between mean shifts were 0.32 V off, where 0.25 was allowed and predicting no change gives 0.44. That supports a large change's direction, and not its size. The other quantities are unchecked. No measured shift was compared for Mo. Measured with Ti alone, in other stacks: about +0.25 V for 1 nm of its oxide (Maeng et al., Applied Physics Letters 96, 082905, 2010).", "limits": "There is no silicon channel, gate metal or fixed charge, and the layer was put at the interface by hand. The potentials have no explicit long-range electrostatics. PET-MAD's energies favour large dipoles more than r²SCAN's do, so it probably exaggerates differences between layers. The slab's free faces can set its gap. The melt's height is fixed by an assumed volume for each oxide, which the added thickness mostly repeats.", "note": "This is one small glass. Its step scatters from glass to glass by 0.6 to 1.2 V, depending on the layer, so only the mean of many is a prediction. A state's shares are as the DFT code divides it among the atoms, and another division would give other shares.", "zero_of_the_shifts": "The blank only adds HfO₂ to HfO₂, which should shift nothing, yet its vacuum step lies 0.26 ± 0.05 V from that of the stack with no layer, for an unknown cause. So the zero of these shifts is unsure by about that much, and those from the blank were mostly more negative than the measured ones.", "threshold_shift_of_all_cells_V": {"mean": -0.298, "standard_error": 0.073, "cells": 119, "mean_from_the_stack_with_no_layer": -0.015}, "r2SCAN": {"vacuum_step_hafnia_less_silica_eV": -0.79, "slab_gap_eV": 2.319, "highest_filled_state_shares": {"O": 0.95, "Si": 0.0, "Hf": 0.05, "Mo": 0.0, "Ti": 0.0}, "lowest_empty_state_shares": {"O": 0.38, "Si": 0.0, "Hf": 0.04, "Mo": 0.56, "Ti": 0.02}, "threshold_shift_V": -0.703, "largest_force_left_eV_per_angstrom": 0.087, "dopants": {"Mo": {"effective_coordination_number": 3.83, "oxygen_bond_angstrom": 1.763, "share_of_its_oxygens_on_Si": 0.04, "share_of_its_oxygens_on_Hf": 0.67}, "Ti": {"effective_coordination_number": 3.95, "oxygen_bond_angstrom": 1.827, "share_of_its_oxygens_on_Si": 0.29, "share_of_its_oxygens_on_Hf": 0.29}}, "Si_O_Si_bridges": 46, "oxygens_on_one_Si": 4, "O_O_bonds": 0}, "HSE06_on_that_structure": {"vacuum_step_hafnia_less_silica_eV": -0.824, "slab_gap_eV": 3.385}, "structure_from_the_learned_potentials": {"cell_angstrom": [10.5, 10.5, 30.0], "elements": "O Si Si O O Si Si O O Si O O Si O O O O O Si O O O O O O O O O Si O O Si O O O Si Si O O O Si O O O Si O O Si O O Si Si Si O Si O O O O Si O O Si Si Si O Si Si O O O O Hf Hf O Hf Hf O O O Hf Hf O O O O O O O O O O Hf O O O Hf Hf Hf O O O O O O Hf O Hf O O O O O O O O O Hf Hf Hf O O O Hf O O O Hf O O Hf Hf Hf O O Hf O O Hf O O Hf O Hf O O O Mo Mo O O O Mo O O O O O O Ti O Ti Mo O Mo O O O O O Mo O O O", "tags": "100010111110100100110000101010101110111100001000010111000110101000100110121112112212122212122221121221112221121211222221211111121211212222111122111111111111111111111111111111", "positions_angstrom": [[10.172, 10.46, 9.862], [2.773, 7.508, 5.896], [5.548, 6.995, 6.7], [3.584, 1.217, 7.641], [2.853, 2.808, 9.808], [3.217, 6.475, 8.406], [10.171, 4.817, 10.389], [2.268, 2.147, 12.32], [3.534, 0.289, 10.135], [4.27, 10.141, 11.436], [7.749, 2.671, 8.903], [2.497, 7.604, 7.495], [1.929, 0.703, 12.967], [8.548, 8.969, 5.738], [0.393, 4.509, 6.474], [10.027, 8.442, 11.647], [6.854, 7.806, 7.212], [10.115, 5.268, 8.837], [3.766, 1.596, 9.221], [4.469, 8.59, 11.06], [9.142, 8.653, 8.308], [6.147, 5.694, 5.938], [2.276, 0.732, 5.508], [8.913, 0.657, 7.275], [0.586, 3.515, 10.653], [10.33, 0.14, 5.13], [0.606, 0.203, 12.235], [8.212, 4.478, 7.181], [9.899, 10.04, 11.44], [4.796, 1.503, 5.358], [8.774, 4.504, 11.086], [2.027, 4.667, 6.428], [3.176, 6.49, 9.999], [0.528, 9.957, 17.032], [5.268, 2.063, 9.562], [0.05, 9.358, 8.728], [6.222, 3.277, 9.136], [3.272, 10.322, 12.716], [5.75, 0.211, 11.729], [2.137, 7.731, 11.907], [6.69, 4.342, 6.639], [7.545, 0.778, 5.014], [4.416, 7.71, 5.743], [2.776, 3.269, 6.018], [7.207, 0.667, 11.205], [5.593, 3.934, 7.781], [2.401, 5.958, 5.46], [9.656, 5.201, 7.29], [9.346, 6.672, 6.679], [7.399, 2.231, 11.526], [8.824, 0.057, 5.743], [2.092, 3.262, 11.167], [0.758, 7.603, 11.032], [0.936, 8.224, 9.532], [1.202, 10.078, 5.836], [2.55, 5.073, 7.916], [4.798, 6.534, 8.06], [0.34, 6.067, 11.133], [2.569, 4.544, 12.077], [6.364, 1.635, 5.771], [6.31, 4.319, 10.363], [6.475, 1.238, 7.354], [7.369, 3.845, 11.518], [3.366, 1.736, 6.125], [7.773, 1.135, 8.337], [0.888, 9.844, 7.426], [3.598, 7.274, 11.343], [8.456, 7.984, 7.004], [6.737, 3.186, 5.526], [4.623, 6.394, 12.279], [7.428, 0.238, 9.631], [1.851, 8.677, 5.242], [4.407, 8.933, 20.846], [4.506, 2.168, 24.56], [0.853, 0.519, 19.468], [7.921, 3.463, 20.843], [0.939, 9.084, 20.622], [2.755, 1.02, 24.984], [2.219, 8.687, 18.916], [1.968, 6.318, 14.413], [2.753, 10.085, 23.456], [6.259, 10.084, 23.455], [2.831, 4.658, 21.261], [4.506, 3.421, 22.978], [4.434, 7.063, 20.294], [6.258, 8.711, 24.925], [9.756, 8.71, 24.936], [8.017, 8.673, 22.973], [6.971, 9.246, 14.558], [2.754, 6.272, 24.985], [7.664, 7.751, 17.016], [4.506, 0.696, 23.169], [9.754, 4.83, 23.461], [8.006, 5.949, 23.165], [6.257, 1.019, 24.983], [2.706, 9.8, 21.357], [9.089, 7.209, 18.345], [4.506, 7.418, 24.557], [0.955, 5.24, 20.499], [0.998, 8.672, 22.973], [8.008, 3.423, 22.976], [8.807, 4.433, 16.575], [7.571, 4.219, 18.81], [6.214, 9.763, 21.301], [1.005, 0.7, 23.168], [2.752, 4.832, 23.463], [4.504, 5.946, 23.17], [2.13, 1.883, 18.927], [4.533, 6.77, 17.377], [6.257, 3.46, 24.931], [3.704, 1.933, 20.061], [8.008, 0.699, 23.165], [10.03, 5.538, 18.878], [9.673, 4.568, 21.3], [1.005, 3.421, 22.981], [2.752, 8.712, 24.925], [6.256, 6.271, 24.984], [8.008, 2.166, 24.558], [6.256, 4.833, 23.46], [4.596, 3.53, 20.88], [4.507, 8.671, 22.973], [6.02, 10.367, 17.02], [1.594, 3.629, 15.0], [8.052, 9.055, 20.744], [4.675, 7.608, 14.726], [9.742, 9.912, 21.392], [9.5, 2.829, 14.397], [8.007, 7.418, 24.556], [9.664, 5.93, 14.193], [9.752, 3.458, 24.934], [9.553, 0.469, 18.318], [5.882, 0.767, 18.985], [1.002, 7.42, 24.557], [2.897, 0.854, 17.385], [9.753, 6.267, 24.985], [9.756, 10.08, 23.458], [9.756, 1.015, 24.986], [1.003, 5.947, 23.169], [8.296, 4.484, 14.591], [4.594, 9.874, 19.165], [6.301, 4.605, 21.355], [9.747, 3.685, 18.21], [2.756, 3.461, 24.936], [1.005, 2.166, 24.563], [0.13, 8.596, 14.352], [7.719, 10.428, 19.212], [2.73, 8.668, 16.065], [3.917, 6.123, 18.812], [5.312, 6.243, 14.031], [7.021, 4.35, 12.987], [4.288, 4.808, 14.573], [9.768, 8.952, 19.068], [0.352, 7.052, 14.958], [8.742, 10.321, 16.471], [2.186, 5.929, 18.74], [7.988, 1.99, 17.377], [6.958, 6.229, 14.663], [9.166, 2.284, 19.584], [1.489, 0.93, 14.513], [0.45, 2.237, 15.256], [0.715, 7.167, 20.688], [2.566, 4.68, 13.912], [7.262, 9.37, 16.215], [0.008, 7.101, 16.689], [2.207, 9.624, 17.358], [8.44, 10.45, 11.968], [1.134, 3.582, 19.136], [7.855, 7.329, 19.912], [6.557, 3.741, 15.625], [4.628, 4.487, 19.04], [6.878, 3.326, 17.307], [0.155, 2.094, 17.146], [5.429, 2.431, 17.779], [6.318, 2.187, 20.463]]}, "structure_after_r2SCAN": {"cell_angstrom": [10.5, 10.5, 30.0], "elements": "O Si Si O O Si Si O O Si O O Si O O O O O Si O O O O O O O O O Si O O Si O O O Si Si O O O Si O O O Si O O Si O O Si Si Si O Si O O O O Si O O Si Si Si O Si Si O O O O Hf Hf O Hf Hf O O O Hf Hf O O O O O O O O O O Hf O O O Hf Hf Hf O O O O O O Hf O Hf O O O O O O O O O Hf Hf Hf O O O Hf O O O Hf O O Hf Hf Hf O O Hf O O Hf O O Hf O Hf O O O Mo Mo O O O Mo O O O O O O Ti O Ti Mo O Mo O O O O O Mo O O O", "tags": "100010111110100100110000101010101110111100001000010111000110101000100110121112112212122212122221121221112221121211222221211111121211212222111122111111111111111111111111111111", "positions_angstrom": [[10.178, 10.46, 9.865], [2.773, 7.508, 5.896], [5.548, 6.995, 6.7], [3.584, 1.217, 7.641], [2.859, 2.842, 9.808], [3.217, 6.475, 8.406], [10.164, 4.828, 10.389], [2.24, 2.159, 12.298], [3.518, 0.323, 10.151], [4.253, 10.182, 11.457], [7.75, 2.673, 8.898], [2.497, 7.604, 7.495], [1.908, 0.739, 12.983], [8.548, 8.969, 5.738], [0.393, 4.509, 6.474], [10.027, 8.447, 11.648], [6.854, 7.806, 7.212], [10.115, 5.268, 8.837], [3.76, 1.619, 9.222], [4.452, 8.632, 11.076], [9.142, 8.653, 8.308], [6.147, 5.694, 5.938], [2.276, 0.732, 5.508], [8.913, 0.657, 7.275], [0.576, 3.526, 10.65], [10.33, 0.14, 5.13], [0.601, 0.202, 12.248], [8.212, 4.478, 7.181], [9.898, 10.045, 11.446], [4.796, 1.503, 5.358], [8.763, 4.528, 11.08], [2.027, 4.667, 6.428], [3.174, 6.514, 9.996], [0.494, 10.038, 17.075], [5.266, 2.073, 9.56], [0.05, 9.358, 8.728], [6.226, 3.285, 9.144], [3.262, 10.366, 12.743], [5.74, 0.251, 11.736], [2.135, 7.744, 11.909], [6.69, 4.342, 6.639], [7.545, 0.778, 5.014], [4.416, 7.71, 5.743], [2.776, 3.269, 6.018], [7.205, 0.687, 11.215], [5.593, 3.934, 7.781], [2.401, 5.958, 5.46], [9.656, 5.201, 7.29], [9.346, 6.672, 6.679], [7.411, 2.247, 11.538], [8.824, 0.057, 5.743], [2.084, 3.288, 11.167], [0.76, 7.61, 11.03], [0.937, 8.226, 9.53], [1.202, 10.078, 5.836], [2.55, 5.073, 7.916], [4.798, 6.534, 8.06], [0.341, 6.075, 11.13], [2.547, 4.566, 12.091], [6.364, 1.635, 5.771], [6.31, 4.318, 10.378], [6.475, 1.238, 7.354], [7.371, 3.864, 11.542], [3.366, 1.736, 6.125], [7.773, 1.135, 8.337], [0.888, 9.844, 7.426], [3.597, 7.303, 11.336], [8.456, 7.984, 7.004], [6.737, 3.186, 5.526], [4.637, 6.406, 12.237], [7.425, 0.253, 9.638], [1.851, 8.677, 5.242], [4.391, 8.975, 20.918], [4.474, 2.199, 24.628], [0.829, 0.59, 19.53], [7.898, 3.518, 20.911], [0.915, 9.143, 20.671], [2.723, 1.05, 25.052], [2.186, 8.747, 18.95], [1.923, 6.403, 14.413], [2.721, 10.116, 23.524], [6.226, 10.115, 23.523], [2.808, 4.712, 21.328], [4.473, 3.452, 23.046], [4.433, 7.134, 20.283], [6.226, 8.742, 24.993], [9.724, 8.741, 25.004], [7.984, 8.704, 23.041], [6.924, 9.322, 14.64], [2.721, 6.303, 25.053], [7.645, 7.822, 17.084], [4.474, 0.727, 23.237], [9.721, 4.861, 23.529], [7.973, 5.98, 23.233], [6.224, 1.05, 25.051], [2.683, 9.831, 21.416], [9.078, 7.276, 18.409], [4.473, 7.449, 24.625], [0.932, 5.294, 20.555], [0.965, 8.703, 23.041], [7.976, 3.454, 23.044], [8.798, 4.566, 16.634], [7.554, 4.297, 18.872], [6.193, 9.804, 21.375], [0.972, 0.73, 23.236], [2.72, 4.862, 23.531], [4.472, 5.977, 23.238], [2.099, 1.947, 18.979], [4.481, 6.741, 17.344], [6.225, 3.491, 24.999], [3.68, 2.006, 20.095], [7.975, 0.73, 23.232], [10.016, 5.605, 18.936], [9.644, 4.615, 21.356], [0.972, 3.452, 23.049], [2.719, 8.742, 24.992], [6.223, 6.302, 25.051], [7.975, 2.197, 24.626], [6.223, 4.863, 23.528], [4.566, 3.592, 20.947], [4.474, 8.702, 23.041], [5.991, 10.424, 17.102], [1.579, 3.701, 15.031], [8.027, 9.111, 20.812], [4.615, 7.7, 14.632], [9.716, 9.96, 21.456], [9.478, 2.943, 14.455], [7.975, 7.449, 24.624], [9.621, 6.033, 14.245], [9.719, 3.489, 25.002], [9.523, 0.541, 18.378], [5.85, 0.835, 19.05], [0.97, 7.45, 24.625], [2.88, 0.903, 17.45], [9.72, 6.298, 25.053], [9.724, 10.111, 23.526], [9.723, 1.046, 25.054], [0.971, 5.978, 23.237], [8.255, 4.58, 14.669], [4.576, 9.94, 19.252], [6.274, 4.652, 21.418], [9.726, 3.762, 18.249], [2.723, 3.492, 25.004], [0.972, 2.196, 24.631], [0.082, 8.692, 14.387], [7.699, 10.499, 19.283], [2.686, 8.724, 16.103], [3.897, 6.166, 18.827], [5.285, 6.316, 14.005], [7.034, 4.365, 13.017], [4.241, 4.9, 14.568], [9.75, 9.024, 19.119], [0.322, 7.147, 14.99], [8.708, 10.408, 16.52], [2.167, 5.954, 18.789], [7.991, 2.101, 17.393], [6.934, 6.355, 14.611], [9.14, 2.349, 19.616], [1.452, 1.007, 14.518], [0.425, 2.315, 15.292], [0.7, 7.224, 20.733], [2.522, 4.758, 13.93], [7.239, 9.442, 16.291], [-0.008, 7.191, 16.721], [2.168, 9.685, 17.396], [8.437, 10.456, 11.966], [1.095, 3.634, 19.205], [7.853, 7.39, 19.969], [6.523, 3.916, 15.707], [4.63, 4.547, 19.104], [6.849, 3.417, 17.378], [0.156, 2.182, 17.183], [5.418, 2.486, 17.824], [6.293, 2.244, 20.529]]}, "run_times": ["melt and quench of 2 cells with the learned potential PET-MAD, 64 runs (174 atoms): 2,381 to 6,620 s each on 4 vCPUs (AMD EPYC, Intel Xeon).", "r²SCAN relaxation, 127 runs (174 atoms): 99 to 1,526 s each on 16 vCPUs (AMD EPYC, Intel Xeon).", "HSE06 single point, 4 runs (174 atoms): 614 to 946 s each on 16 vCPUs (AMD EPYC, Intel Xeon)."]}